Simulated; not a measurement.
{"material": "amorphous In₄₄Zn₃₇Si₁₉ oxide", "family": "amorphous oxide semiconductors", "design": {"base": "In", "second": "Zn", "second_percent": 37, "third": "Si", "third_percent": 19, "fourth": null, "fourth_percent": 0}, "nominal_atomic_percent": {"In": 18.26, "O": 58.51, "Si": 7.88, "Zn": 15.35}, "method": "The learned potential PET-MAD-S 1.6 cooled 6 melts of about 99 atoms (starting temperature 3100 to 4200 K) at 68 to 93 K/ps, with its pressure corrected to DFT's, to 45% of their starting temperature, and then to 300 K in a few ps. r²SCAN+rVV10 then relaxed each glass's atoms and volume at 0 K. Springs kept the hot anions from pairing. So fast a quench leaves more disorder than a real glass has, and the composition may really crystallise or unmix. VASP then calculated the cells in r²SCAN+rVV10 at one k-point, without spin. A cell counts as relaxed if no force is over 0.15 eV/Å. A learned potential proposes how the ions follow a strain or a field, and directions in which it slides are pinned. That can leave one cell's modulus a fifth too high. The moduli are Voigt's averages, an upper bound. Neighbours are counted within 1.32 times the cation's usual distance to its three nearest anions, and their means are over the cations. The mean bond length averages each kind of bond's median. The formation energy is from the elements' crystals and molecules, whose runs had their own cutoff and k-meshes, with no correction. The electrons' responses are plain r²SCAN's. ε∞ is from our DFT code, by perturbation theory on a 3×3×3 mesh, with the cells as VASP had relaxed them. The ions' part of κ is VASP's, with Born charges from a finite field at one k-point. The spectrum is VASP's, of independent electrons on a 3×3×3 mesh, with the empty bands raised by HSE06's shift. Tauc's line is fitted where α is 30,000 to 200,000 per cm, and no gap is given where it ends well below the cells' lowest transitions. The index is at 633 nm, from our DFT code's ε∞, with that spectrum's dispersion.", "check_against_measurements": {"summary": "Against measurements on dense films and bulk glasses of oxides and oxynitrides, this method's mean error, and its root-mean-square error in a change, were: density 1% low and 5% (45 cases); Young's modulus 18% low and 21% (29 cases); index 1% high and 3% (34 cases); dielectric constant κ 3% low and 37% (76 cases); Tauc gap 13% low and 23% (31 cases, and 1 with no value). Over amorphous materials of all sorts, they were 1% high and 2% for 50 bond lengths, and 1% high and 13% for 53 coordination numbers. No formation energy or thermal conductivity was compared. Those cases had ε∞ from VASP's finite field at one k-point, so the index and κ with our DFT code's ε∞ haven't been compared with measurements.", "properties": {"density": {"bar": "met", "least_change_taken_as_resolved": "12%"}, "Young's modulus": {"bar": "missed, with an error in a change of 21% (23% among films), against a bar of 11% and 64% for predicting no change", "least_change_taken_as_resolved": "26%"}, "refractive index": {"bar": "missed, with an error in a change of 4.1% among films, against a bar of 3.5% and 19% for predicting no change", "least_change_taken_as_resolved": "7%"}, "dielectric constant κ": {"bar": "missed, with an error in a change of 37% (45% among films), against a bar of 15% and 90% for predicting no change", "least_change_taken_as_resolved": "57%"}, "mean bond length": {"bar": "missed, with an error in a change of 2.7% among films, against a bar of 2% and 22% for predicting no change", "least_change_taken_as_resolved": "4%"}, "mean coordination number": {"bar": "missed, with an error in a change of 13% (15% among films), against a bar of 10% and 69% for predicting no change", "least_change_taken_as_resolved": "17%"}}}, "density_g_per_cm3": {"mean": 5.579, "standard_error": 0.022, "cells": 6}, "youngs_modulus_gpa": {"mean": 92.826, "standard_error": 2.099, "cells": 6}, "refractive_index": {"mean": 1.986, "standard_error": 0.009, "cells": 4}, "static_dielectric_constant": {"mean": 13.067, "standard_error": 0.715, "cells": 4}, "mean_coordination": {"mean": 4.817, "standard_error": 0.018, "cells": 6}, "mean_bond_length_angstrom": {"mean": 2.021, "standard_error": 0.003, "cells": 6}, "formation_energy_ev_per_atom": {"mean": -1.991, "standard_error": 0.008, "cells": 6}, "reuss_lower_bound_on_youngs_modulus_gpa": 83.874, "neighbours": {"In": {"O": {"number": 5.593, "median_distance_angstrom": 2.156}}, "O": {"In": {"number": 1.741, "median_distance_angstrom": 2.156}, "Si": {"number": 0.542, "median_distance_angstrom": 1.636}, "Zn": {"number": 1.133, "median_distance_angstrom": 1.998}}, "Si": {"O": {"number": 4.0, "median_distance_angstrom": 1.636}}, "Zn": {"O": {"number": 4.319, "median_distance_angstrom": 1.998}}}, "notes_on_the_results": {"remarks": ["HSE06's highest filled and lowest empty levels at Γ, which may be a defect's, lie 2.96, 2.44, 2.32, 2.86 eV apart in the cells. It puts the six levels on each side of the gap 1.20 eV further apart, on average, than r²SCAN does.", "No Tauc gap is given, since the fitted line ends below the cells' lowest transitions.", "The cells' own indices are 1.963, 2.002, 2.001, 1.980, and those cells' mean density is 5.561 g/cm³."]}, "run_times": ["r²SCAN response to a field in our DFT code, 4 runs (99 to 101 atoms): 25 to 31 s each on one H100."]}